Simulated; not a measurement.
{"formula": "Mn4Ni2GeSi", "space_group": "P-4m2", "property": "relaxed structure and formation energy", "method": {"name": "r²SCAN", "program": "dft", "known_error": "On magnetic metals in our tests, it missed measured formation enthalpies by 0.08 eV per atom and volumes by 2% on average. Its competing phases and elements may have used any of our builds. Put on one zero, their energies agreed within 0.13 meV per atom in nine of ten, but about one magnetic run in fifty ended in another state."}, "notes": ["A learned potential took the relaxation's first steps, and DFT finished it. No distortion of lower symmetry was looked for, except any that an order of spins or orbitals brings, so the crystal may be unstable against one.", "The hull is built from a list of measured and predicted phases of these elements, in the same method. Most of those were relaxed by a learned potential and then loosely by DFT, which in a few left the potential's cell as it was.", "In our tests the cohesive energies of 22 transition metals missed by 0.4 eV per atom on average, and a compound carries its elements' errors in proportion.", "The states at the Fermi level are averaged over about 0.1 eV.", "A label such as Mn1 counts that element's sites, in the structure's order.", "Our list of phases has no other structure of this formula, so none was compared.", "r²SCAN can give a metal moments that are too large, or that the real one lacks, and can choose the wrong order.", "r²SCAN's large moments on Mn made several metals' volumes over 5% too large in our tests."], "caution": "Some of these results are doubtful; see the notes after them.", "values": {"formation_energy_eV_per_atom": -0.255, "energy_above_hull_meV_per_atom": 104, "cohesive_energy_eV_per_atom": 4.1, "band_gap_eV": 0.0, "states_at_fermi_level_per_eV_per_atom": 0.44, "unenhanced_sommerfeld_coefficient_mJ_per_K2_per_mol_of_atoms": 1.04, "density_g_per_cm3": 7.28, "volume_Å3_per_atom": 12.49, "magnetic_order": "ferrimagnetic", "kind_of_order_is_decided_in_this_method": true, "net_moment_μB_per_formula_unit": 0.64, "dimensions_of_bonding": 3, "is_polar": false, "nearest_neighbours_Å": {"Mn–Ni": 2.51, "Ni–Si": 2.51, "Mn–Mn": 2.53, "Mn–Ge": 2.59}, "neighbours": {"Mn1": "4 Mn at 2.59 Å, 4 Ni at 2.61 Å and 4 Ge at 2.72 Å [cuboctahedron]", "Mn2": "4 Ni at 2.51 Å, 4 Mn at 2.53 Å and 4 Si at 2.72 Å [cuboctahedron]", "Mn3": "4 Mn (2 at 2.53 and 2 at 2.59 Å), 2 Si at 2.53 Å, 2 Ge at 2.59 Å and 4 Ni at 2.72 Å [cuboctahedron]", "Ni": "8 Mn (2 at 2.51, 2 at 2.61 and 4 at 2.72 Å), 2 Si at 2.51 Å and 2 Ge at 2.61 Å [cuboctahedron]", "Ge": "8 Mn (4 at 2.59 and 4 at 2.72 Å) and 4 Ni at 2.61 Å [cuboctahedron]", "Si": "4 Ni at 2.51 Å and 8 Mn (4 at 2.53 and 4 at 2.72 Å) [cuboctahedron]"}, "shortest_distances_of_other_pairs_Å": {"Ni–Ni": 3.84, "Ge–Ge": 3.84, "Si–Si": 3.84}, "lowest_mixture_of_other_formulas": [{"formula": "Mn3Ni2Si", "space_group": "Fd-3m", "share_of_atoms": 0.562, "formation_energy_eV_per_atom": -0.409, "structure_is_from": "the Materials Project"}, {"formula": "Mn5Ge3", "space_group": "P6_3/mcm", "share_of_atoms": 0.25, "formation_energy_eV_per_atom": -0.193, "structure_is_from": "the Materials Project"}, {"formula": "MnNiGe", "space_group": "P-62m", "share_of_atoms": 0.094, "formation_energy_eV_per_atom": -0.334, "structure_is_from": "our own calculations"}, {"formula": "MnNiSi", "space_group": "Pnma", "share_of_atoms": 0.094, "formation_energy_eV_per_atom": -0.529, "structure_is_from": "the Materials Project"}], "energy_above_that_mixture_meV_per_atom": 104}, "structure": {"cell": {"a": 3.844, "c": 6.762}, "sites": [["Mn", "1a", 0, 0, 0], ["Mn", "1c", 0.5, 0.5, 0.5], ["Mn", "2g", 0, 0.5, 0.2556], ["Ni", "2g", 0, 0.5, 0.7382], ["Ge", "1b", 0.5, 0.5, 0], ["Si", "1d", 0, 0, 0.5]], "relaxed_in": "r²SCAN", "before_relaxation": {"source": "a calculated one from the Open Quantum Materials Database", "space_group": "P-4m2", "cell": {"a": 4.029, "c": 5.708}, "sites": [["Mn", "1a", 0, 0, 0], ["Mn", "1c", 0.5, 0.5, 0.5], ["Mn", "2g", 0, 0.5, 0.256], ["Ni", "2g", 0, 0.5, 0.7446], ["Ge", "1b", 0.5, 0.5, 0], ["Si", "1d", 0, 0, 0.5]]}}, "notes_on_the_results": {"notes": ["The crystal's relaxation moved far from the starting structure.", "The formation energy is relative to antiferromagnetic δ-Mn (lower in r²SCAN than its usual form), ferromagnetic fcc Ni, diamond Ge and diamond Si."]}, "run_times": {"relaxation_and_ground_state": ["The learned potential PET-OMat, first guess at the structure, which DFT may not use (8 atoms): 10 s on 4 vCPUs (AMD EPYC).", "r²SCAN single point, 29 runs (8 atoms, spin-polarised): from 9 s (294 k-points, light settings) to 57 s (864 k-points) on 4 vCPUs, summing to 11 min.", "r²SCAN single point, 8 runs (16 atoms, spin-polarised, light settings): from 20 s (196 k-points) to 87 s (147 k-points) on 16 vCPUs (Intel Xeon), summing to 5.7 min.", "r²SCAN relaxation, 13 runs (spin-polarised): from 12 s (8 atoms, 392 k-points, 2 steps) to 2.5 min (16 atoms, 200 k-points, 12 steps) on 16 vCPUs, summing to 8.6 min.", "r²SCAN single point with band energies (8 atoms, 810 k-points, bands at 209 k-points, spin-polarised): 24 s on 16 vCPUs (Intel Xeon).", "Together these used 4.7 vCPU-hours."]}}